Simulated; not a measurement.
{"formula": "TaPdGe", "space_group": "Pnma", "property": "plasma frequency and Fermi velocity", "method": {"name": "r²SCAN", "program": "The DFT code and BoltzTraP2 26.3.1", "known_error": "In our tests on 28 metals, its plasma frequencies missed the measured ones by 13% in the median and were mostly too high, most of all in the magnets Fe and FeSn, at 1.7 and 2.6 times the measured."}, "notes": ["BoltzTraP2 interpolated the bands from 3312 irreducible k-points. The sums over the Fermi surface are at 300 K, without spin–orbit coupling. The plasma frequency is Drude's, unscreened. All electrons are taken to have one mean free path λ, which isn't calculated. Correlations that make electrons heavier are left out."], "values": {"plasma_frequency_eV": 2.97, "rms_fermi_velocity_1e5_m_per_s": 3.25, "resistivity_times_mean_free_path_1e-16_ohm_m2": 19.2, "lowest_plasma_frequency_eV": 2.57, "highest_plasma_frequency_eV": 3.25, "resistivity_times_mean_free_path_along_best_axis_1e-16_ohm_m2": 15.5, "resistivity_times_mean_free_path_along_worst_axis_1e-16_ohm_m2": 25.4}, "structure": {"cell": {"a": 6.568, "b": 3.749, "c": 7.679}, "sites": [["Ta", "4c", 0.0278, 0.25, 0.1533], ["Pd", "4c", 0.1486, 0.25, 0.5648], ["Ge", "4c", 0.2717, 0.25, 0.8639]], "relaxed_in": "r²SCAN", "starting_structure": "a calculated one from the Alexandria database"}, "ground_state": {"method": "r²SCAN", "program": "dft", "energy_above_hull_meV_per_atom": 66, "magnetic_order": "none"}, "notes_on_the_results": {"notes": ["The plasma frequency is 3.25 eV along a, 3.04 along c and 2.57 along b, with a root mean square of 2.97. On their own k-mesh, these sums have 0.50 states per eV and atom at the Fermi level.", "The resistivity times λ is 15.5 × 10⁻¹⁶ Ω m² along a, 19.0 along c and 25.4 along b, with a harmonic mean of 19.2."]}, "run_times": {"this_property": ["r²SCAN single point with band energies, 11 runs (12 atoms, 240 k-points): from 10 s (bands at 184 k-points) to 46 s (bands at 1,104 k-points) on 16 vCPUs, summing to 4.5 min.", "BoltzTraP2, band interpolation and Boltzmann transport, 4 runs (12 atoms): from 3 s (5 bands, 84 irreducible k-points) to 9 s (6 bands, 1,232 irreducible k-points) on 4 vCPUs (AMD EPYC), summing to 20 s.", "BoltzTraP2, band interpolation and Boltzmann transport (12 atoms, 6 bands, 3,312 irreducible k-points): 33 s on 32 vCPUs (Intel Xeon).", "Together these used 90 vCPU-minutes."]}}